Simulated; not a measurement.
{"what": "Modifying a surface, as before an etch: O replaced by 2 Cl, on bare anatase TiO₂(101)", "coverage": "2 exchanges in the cell, which is 1.7 per nm², or 1/3 for each (1×1) cell of the unreconstructed face", "series": "The coverage changes, through 1, 2, 3, 4, 6 and 9 in the cell.", "method": "Plane-wave PAW DFT in our DFT code, with a smooth cutoff centred on 570 eV, a Γ-centred 2×2 mesh, a dipole correction, and Gaussian smearing of 0.02 eV, extrapolated to zero. Slabs and gases were relaxed in r²SCAN+rVV10. RPBE, rev-vdW-DF2 and HSE06 are single points on the r²SCAN+rVV10 structures and lattice, and of those only rev-vdW-DF2 has dispersion. The cell keeps the untreated lattice, so a modified layer can be strained. Energies have no zero-point, thermal or spin–orbit terms, and none is a barrier. Each slab's energy had a search for lower electronic states, spin-polarised ones included (a lighter one in HSE06). Each gas is the lowest of a few shapes, in each functional's own lowest spin, which needn't be the measured ground state.", "starting_surface": "Ti₄₈O₉₆, over 116.0 Å². The slab was cut from the bulk crystal, with 4 corrugated layers, of which the lowest is held. Its back is bare and relaxed.", "search": "Basin hopping with short anneals, on the learned potentials PET-MAD-XS and PET-MAD-S (1.6), which have no spin, tried 6,534 structures, with the added atoms on the surface, in its bonds and beneath it. The lowest structures with other added elements were also tried here, first on a learned potential. The surface's own atoms could move, but none was added or lost beyond the exchange, which fixes only the net composition. A structure didn't count if a molecule had come off, if two like added atoms had bonded, if one lay among the held atoms, or if it stood over 6 Å above the starting top. DFT calculated 16 of them and relaxed 13, with PET-MAD-S choosing the optimiser's steps. The lowest in this cell needn't be the real surface's form, nor one that it can reach.", "known_errors": "This surface's values haven't been checked against measurements. On elemental metals, r²SCAN+rVV10 overbound 14 measured adatoms by a mean 12% of their bonds (0.41 eV), and RPBE erred by 5%. Against nine measured enthalpies of reactions among main-group gases, the bare electronic energies were off by a mean 2% (0.16 eV) in r²SCAN+rVV10, 8% in RPBE, 5% in rev-vdW-DF2 and 2% in HSE06. Against four of tungsten's fluorides, which also lack spin–orbit coupling, r²SCAN+rVV10 overbound by a mean 7% (0.9 eV). Removal energies haven't been checked against measurements, and aren't etch rates. They can jump by several eV between coverages, with how well the hole heals. Of about 1,600 whose remaining atoms another calculation also reached, a fifth were over 10% lower with the rest in its lowest known form. RPBE's removal energies can be far below the others'. In one test each on Si, TiN and HfO₂, relaxing the slabs in RPBE at its own volume raised them by 1, 5 and 19% (up to 0.65 eV), which closed under a fifth of that difference. A second search, twice as hard and from another seed, ended over 0.05 eV a cell above or below the first in 3 of 78 plain overlayers, and in 33 of 76 rebuilt layers. Those 33 differed by a median 3% of the mean reaction energy (0.04 eV), and four by over 10%. On the same structures and one k-point, VASP differed from our DFT code by a mean 0.7% in both 173 reaction energies (0.01 eV) and 100 removal energies (0.03 eV).", "lowest_structure_in_r²SCAN+rVV10": "The added atoms lie on the surface, and break none of its back bonds.", "reaction_energies_eV (negative is downhill)": [{"reaction": "O(surface) + 2 HCl(g) → 2 Cl(surface) + H₂O(g)", "mean_from_the_starting_surface": {"r²SCAN+rVV10": -1.03, "RPBE": -0.36, "rev-vdW-DF2": -0.86, "HSE06": -0.71}, "methods_on_its_sign": "they agree", "mean_from_1_to_2_in_the_cell": {"r²SCAN+rVV10": -1.03, "RPBE": -0.35, "rev-vdW-DF2": -0.87, "HSE06": -0.7}}, {"reaction": "O(surface) + Cl₂(g) → 2 Cl(surface) + 1/2 O₂(g)", "mean_from_the_starting_surface": {"r²SCAN+rVV10": -0.47, "RPBE": 0.19, "rev-vdW-DF2": -0.16, "HSE06": -0.05}, "methods_on_its_sign": "they disagree, though the two with dispersion agree"}], "the_modified_layer": {"about": "All in r²SCAN+rVV10, as means over each group. For the surface's own atoms, two numbers are the values before and after the modification. Bonds are judged by distance. A back bond joins two of the starting surface's atoms, other than H and terminal groups, and counts as broken once it's 25% longer or another atom has gone into it. ICOHP (more negative for a stronger covalent bond, and not a bond energy) and the bond order ICOBI come from our DFT code's own, still provisional projection, and compare only between bonds of the same elements. Bader's charges are left out where their basins are in doubt. Löwdin's depend on the projection, and show only trends.", "added_atoms": [{"atoms": "2 Cl, bonded to 2 Ti", "height_over_those_Å": 1.88, "Bader_charge_e": -0.59, "Löwdin_charge_e": -0.29, "Cl–Ti": {"length_Å": 2.461, "range_Å": [2.33, 2.59], "ICOHP_eV": -2.79, "ICOBI": 0.5}}, {"atoms": "2 Cl, bonded to 1 Ti", "height_over_those_Å": 2.07, "Bader_charge_e": -0.53, "Löwdin_charge_e": -0.28, "Cl–Ti": {"length_Å": 2.226, "ICOHP_eV": -4.73, "ICOBI": 1.01}}], "lowest_and_highest_added_atom_over_the_starting_top_Å": [0.6, 1.65], "mean_distance_to_the_nearest_like_added_atom_Å": {"Cl": 3.43}, "the_surface's_atoms": [{"atoms": "6 Ti, bonded to 1 Cl of the added atoms", "rise_Å": 0.06, "Bader_charge_e": [2.31, 2.3], "change_of_Löwdin_charge_e": -0.05, "back_bonds_an_atom": {"before": 5.3, "kept": 4.7, "lost_in_the_exchange": 0.7}, "kept_back_bonds": {"to": "O", "length_Å": [1.95, 1.942], "ICOHP_eV": [-4.33, -4.4], "ICOBI": [0.656, 0.669]}}], "broken_back_bonds_in_the_cell": 0}, "levels_eV": {"about": "The edges are the highest filled and lowest empty levels on the mesh, from the vacuum over the top face. The whole slab's are often states of its untreated back. They are a thin slab's, which may be surface states, and aren't the bulk's ionisation energy or electron affinity.", "edges": {"r²SCAN+rVV10": {"before": {"whole_slab": [-7.74, -5.0]}, "after": {"whole_slab": [-8.28, -5.8]}}, "HSE06": {"before": {"whole_slab": [-8.47, -4.59]}, "after": {"whole_slab": [-8.88, -5.44]}}}, "rise_of_the_vacuum_level_over_the_held_atoms'_potential": {"r²SCAN+rVV10": 0.83, "RPBE": 0.83, "rev-vdW-DF2": 0.73, "HSE06": 0.88}}, "other_structures": {"others_that_r²SCAN+rVV10_relaxed_to_within_0.01_to_0.2_eV_a_cell": 5, "some_with_other_sites_or_bonds (which needn't be the next lowest)": [{"r²SCAN+rVV10_energy_above_this_one_eV_a_cell": 0.83, "added_atoms": "2 Cl bonded to 1 Ti; 1 Cl bonded to 2 Ti; 1 Cl bonded to 3 Ti. Broken bonds of the surface's own: 1."}]}, "structure": {"about": "Relaxed in r²SCAN+rVV10, in Cartesian Å, and without its 102 deepest atoms.", "cell": [[11.325, 0.0, 0.0], [0.0, 10.247, 0.0], [0.0, 0.0, 32.0]], "added": ["Cl 7.52 5.31 16.45", "Cl 1.86 0.19 16.45", "Cl 3.81 7.82 15.40", "Cl 9.47 2.69 15.40"], "others": ["O 1.88 2.75 14.87", "O 7.54 7.87 14.87", "O 5.66 2.69 14.78", "O 11.32 7.82 14.78", "Ti 1.87 1.01 14.38", "Ti 7.53 6.13 14.38", "O 1.89 5.68 14.14", "O 7.55 0.56 14.14", "O 11.29 0.57 14.06", "O 5.63 5.69 14.06", "O 3.80 0.61 14.05", "O 9.46 5.74 14.05", "Ti 5.70 1.09 13.94", "Ti 0.04 6.22 13.94", "Ti 3.75 6.06 13.86", "Ti 9.41 0.94 13.86", "O 11.31 4.22 13.40", "O 5.65 9.35 13.40", "O 1.90 9.36 13.40", "O 7.56 4.24 13.40", "Ti 1.84 3.77 13.38", "Ti 7.50 8.89 13.38", "Ti 5.71 3.86 13.35", "Ti 0.05 8.98 13.35", "O 3.77 4.24 13.34", "O 9.43 9.36 13.34", "Ti 3.76 9.14 13.18", "Ti 9.42 4.02 13.18", "O 1.88 2.02 12.51", "O 7.54 7.14 12.51", "O 3.73 7.21 12.50", "O 9.40 2.08 12.50", "O 5.72 2.01 12.42", "O 0.05 7.13 12.42", "O 1.86 4.26 11.37", "O 7.53 9.38 11.37", "O 9.44 4.28 11.34", "O 5.67 4.24 11.34", "O 3.78 9.41 11.34", "O 0.01 9.36 11.34"]}, "run_times": ["r²SCAN+rVV10 relaxation of the starting surface in our DFT code, with other functionals' single points (144 atoms): 764 s on 16 vCPUs (AMD EPYC).", "r²SCAN+rVV10 relaxations of a gas in our DFT code, with other functionals' single points, 4 runs (2 to 3 atoms): 93 to 800 s each on 8 vCPUs (AMD EPYC).", "relaxations with the treatment undone, on the learned potential PET-MAD-S (1.6): 179 s on 16 vCPUs (AMD EPYC).", "HSE06 single points in our DFT code, from r²SCAN+rVV10's states (144 atoms): 64 s on one H100.", "basin hopping on the learned potentials PET-MAD-XS and PET-MAD-S (1.6), 2 runs (146 atoms): 1,373 to 1,961 s each on 16 vCPUs (AMD EPYC).", "r²SCAN+rVV10 relaxations of a coverage's candidates in our DFT code, with other functionals' single points (146 atoms): 2,541 s on 16 vCPUs (AMD EPYC).", "relaxations with a learned potential, and not DFT (146 atoms): 2 s on one shared H100.", "a look for atoms to remove, on the learned potential PET-MAD-S (1.6): 1 s on 16 vCPUs (AMD EPYC).", "HSE06 single points in our DFT code, from r²SCAN+rVV10's states (146 atoms): 63 s on one H200."]}